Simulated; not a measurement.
{"formula": "In3Al13S21", "space_group": "Cm", "property": "spin–orbit splittings at the band edges", "method": {"name": "r²SCAN with spin–orbit coupling", "program": "dft", "known_error": "In our tests on 11 semiconductors with no atom heavier than tellurium, r²SCAN's split-off energies were typically 5% under the measured ones (in Carrier and Wei, arXiv:cond-mat/0403409), while its gaps are usually too narrow, and its spin splittings have had only one test against measurement (Sakano et al., arXiv:1205.3005)."}, "notes": ["The bands, and so the gap, were made self-consistent with spin–orbit coupling, with no atom moved.", "Coordinates of k are in the reciprocal axes of the conventional cell.", "The remaining notes are on the crystal's structure and ground state.", "The gap in r²SCAN is typically 20 to 30% too narrow, by our tests."], "values": {"r²SCAN_gap_without_the_coupling_eV": 3.3, "r²SCAN_gap_with_the_coupling_eV": 3.27, "valence_top_at": "near k = (0.08, 0.42, −0.5)", "conduction_bottom_at": "near k = (0.29, 0, −0.38)", "valence_spin_splitting_meV": 2, "valence_spin_splitting_coefficient_α_eV_Å": "under 0.05", "conduction_spin_splitting_meV": 31}, "structure": {"cell": {"a": 25.414, "b": 14.998, "c": 9.304, "beta": 103.47}, "sites": [["In", "2a", 0, 0, 0], ["In", "2a", 0.0594, 0, 0.5129], ["In", "2a", 0.2755, 0, 0.5801], ["In", "2a", 0.3516, 0, 0.1586], ["In", "2a", 0.627, 0, 0.3152], ["In", "2a", 0.7593, 0, 0.9954], ["Al", "2a", 0.5812, 0, 0.8566], ["Al", "2a", 0.8884, 0, 0.5281], ["Al", "4b", 0.0116, 0.3713, 0.5149], ["Al", "4b", 0.0236, 0.2504, 0.1981], ["Al", "4b", 0.0851, 0.2662, 0.8666], ["Al", "4b", 0.1429, 0.2535, 0.5306], ["Al", "4b", 0.1546, 0.122, 0.1954], ["Al", "4b", 0.2043, 0.1243, 0.8536], ["Al", "4b", 0.2596, 0.3756, 0.5068], ["Al", "4b", 0.2723, 0.2489, 0.1971], ["Al", "4b", 0.3341, 0.254, 0.8647], ["Al", "4b", 0.389, 0.2656, 0.5297], ["Al", "4b", 0.4, 0.3727, 0.1883], ["Al", "4b", 0.453, 0.1267, 0.8539], ["S", "2a", 0.1133, 0, 0.2514], ["S", "2a", 0.2517, 0, 0.9193], ["S", "2a", 0.5005, 0, 0.9326], ["S", "2a", 0.5568, 0, 0.6022], ["S", "2a", 0.8081, 0, 0.603], ["S", "2a", 0.8665, 0, 0.2726], ["S", "4b", -0.0033, 0.3781, 0.274], ["S", "4b", 0.0055, 0.2525, 0.9404], ["S", "4b", 0.063, 0.2523, 0.6131], ["S", "4b", 0.116, 0.2445, 0.2762], ["S", "4b", 0.1269, 0.1331, 0.9401], ["S", "4b", 0.131, 0.3852, 0.9497], ["S", "4b", 0.18, 0.1229, 0.6085], ["S", "4b", 0.1849, 0.3815, 0.5916], ["S", "4b", 0.2415, 0.3764, 0.2614], ["S", "4b", 0.2437, 0.1213, 0.2714], ["S", "4b", 0.2544, 0.2478, 0.9407], ["S", "4b", 0.3105, 0.2534, 0.6079], ["S", "4b", 0.3659, 0.2479, 0.2782], ["S", "4b", 0.3703, 0.3827, 0.9462], ["S", "4b", 0.3759, 0.1237, 0.9218], ["S", "4b", 0.434, 0.1327, 0.6005], ["S", "4b", 0.4387, 0.3819, 0.6085], ["S", "4b", 0.4904, 0.3787, 0.2557]], "relaxed_in": "r²SCAN", "starting_structure": "a guess, made by putting other elements into another crystal's structure, and relaxing or resizing it with learned potentials"}, "ground_state": {"method": "r²SCAN", "program": "dft", "energy_above_hull_meV_per_atom": 7, "magnetic_order": "none"}, "notes_on_the_results": {"notes": ["Without the coupling, neither edge is a threefold level that lies clear of the other bands, so no split-off energy is given.", "Spins at the valence edge: the band's two branches lie 1.8 meV apart. The edge lies 0.112 Å⁻¹ from the zone-boundary point k = (0.5, 0.5, −0.5), where time reversal makes them meet, and 1.3 meV higher than the band there. Near that point they have no splitting that is linear in k, or one with a coefficient under 0.05 eV Å. The fit gives about 0.012, which is too small to be resolved here.", "Spins at the conduction edge: the band's two branches lie 31 meV apart. The edge lies 0.127 Å⁻¹ from the zone-boundary point k = (0, 0, 0.5), where time reversal makes them meet, and 24 meV lower than the band there. The mean of the two branches is lower at the edge too, and without the coupling the edge already lies 0.08 Å⁻¹ from that point. So it has been moved by something besides the splitting, and no linear coefficient describes it. Close to that point the band's branches part by 2αk, with α of 0.16 eV Å roughly along [1 0 3] and next to nothing across it, which doesn't count as the edge's."]}, "run_times": {"this_property": ["r²SCAN+SOC single point with band energies (74 atoms, 9 k-points, with a search for the band edges over many further k-points): 9.7 min on 16 vCPUs (AMD EPYC)."]}}